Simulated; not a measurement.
{"reaction": "RuCpCl(CO)2 → RuCl(CO)2 + Cp", "what": "Loss of Cp from dicarbonylchloro(cyclopentadienyl)ruthenium as a radical, in the gas", "ligands": {"Cp": "cyclopentadienyl", "CO": "carbonyl"}, "about": "Each species is calculated as one uncharged molecule in vacuum, in its lowest form found, whatever its form in a real solid, liquid or vapour. Molecules are chosen to fill series, and some have never been made.", "series": ["Loss of Cp from RuCp(CO)2Z as a radical, in the gas"], "method": {"program": "The DFT code, in Gaussian basis sets, with all electrons and scalar relativity (X2C).", "structures": "Shapes, conformers and spins were searched with the learned potential OrbMol-v2. The lowest few of each spin were then relaxed in PBE0-D3(BJ), which also gave the harmonic vibrations. That used x2c-TZVPPall on C and H, and the energies' basis on other atoms.", "energies": "Single points on those structures, each with a search for lower electronic states, in x2c-TZVPPall (quadruple zeta from K on) with added diffuse functions, and with no counterpoise correction. Open shells are unrestricted, and so is a singlet where that lowers it. Each species has the spin that is lowest in ωB97M-V, which is the main method. ωB97M(2) is a double hybrid. Its second-order term can fail badly for a partly filled d shell, above all in the first row.", "CCSD(T)": "On restricted Hartree–Fock orbitals, in x2c-TZVPPall, plus MP2's change on going to x2c-QZVPPall with added diffuse functions. Hf to Hg instead have cc-pwCVTZ-PP and cc-pwCVQZ-PP, with core potentials. The valence is correlated, with any shells just under it, and the rest is frozen. It isn't extrapolated to a complete basis.", "thermal_terms": "An ideal gas at 1 bar, of rigid rotors with PBE0-D3(BJ)'s unscaled harmonic vibrations. The entropy of modes under about 100 cm⁻¹ is damped by Grimme's formula. Only one conformer counts, so entropies and free energies of floppy molecules are rough. All the methods share these terms, and the spin–orbit shift.", "charges_and_bond_orders": "Intrinsic charges and spin populations come from the DFT code's own form of intrinsic atomic orbitals, and bond orders are Wiberg–Mayer indices in similar orbitals.", "spin_orbit_coupling": "Its shift is that of self-consistent two-component PBE0, in a triple-zeta basis with spin–orbit core potentials on heavy atoms. A light degenerate radical has its first-order lowering instead, and a free F, Cl or Br atom has its hydride's shift plus that lowering (an atom's from the DFT code's built-in PBE atom)."}, "check_against_measurements": "This reaction counts as unchecked, as the check had too few cases like it. On 30 measured transition metals' bond enthalpies (nearly all to F, Cl or methyl, and none of them to Zr or Hf), ωB97M-V is off by a mean of 18 kJ/mol (4.8%), and passes the marks that were set beforehand.", "check_of_the_search": "Of 139 random reactions that were searched again, with 2.5 times the effort and other random starts, 0 of 263 species and 2 of 32 saddles came out over 4 kJ/mol lower. The largest fall in a barrier was 41 kJ/mol (13%). The reaction enthalpies moved by a mean of 0.1 kJ/mol (0.04%). That leaves out 1 whose repeat hadn't ended.", "doubts": ["Some of these results are doubtful; see the notes after them."], "products_less_reactants": {"enthalpy_at_298_K_kJ_per_mol": {"ωB97M-V": 345.4, "PBE0-D3(BJ)": 327.7, "r²SCAN-D4": 317.8, "ωB97M(2)": 388.2, "CCSD(T)": 362.4}, "agreement": "The 5 values agree on its sign. They span 70 kJ/mol, or 20% of ωB97M-V's.", "its_parts_kJ_per_mol": {"ωB97M-V electronic energy": 361.2, "spin–orbit shift": -0.5, "PBE0-D3(BJ) zero-point energy": -19.9, "heating to 298 K": 4.6}, "PBE0-D3(BJ)_entropy_at_298_K_J_per_mol_K": 219, "ωB97M-V_Gibbs_energy_at_1_bar_kJ_per_mol": {"298 K": 280, "500 K": 236, "700 K": 192}, "D3(BJ)_dispersion's_part_of_PBE0's_value_kJ_per_mol": 18.9}, "the_broken_bond_in_PBE0-D3(BJ)": {"ligand": "Cp", "binds": "by 5 of its 5 possible donor atoms", "distances_Å": {"Ru–C": [2.208, 2.208, 2.249, 2.249, 2.262]}, "sum_of_those_bonds'_orders": 1.33, "ligand's_intrinsic_charge_e": -0.17, "ligand's_Bader_charge_e": -0.09, "electronic_energy_to_part_the_unrelaxed_fragments_kJ_per_mol": 488, "their_relaxation_afterwards_kJ_per_mol": {"the rest": -126, "the ligand": -17}}, "ceilings_on_the_rate": {"method": "A rough ceiling, as no path was searched: the equilibrium constant, times the rate at which the two products would rejoin if every collision of hard spheres 5 Å across did so, and at most kT/h. A barrier to rejoining, a change of spin or the need to line up makes the real rate lower, perhaps by powers of ten. It's the forward rate alone, in the high-pressure limit, so a small molecule at a reactor's pressure can be far slower, and a surface far faster. The rates aren't checked against measurements, and an error of 10 kJ/mol changes one 8-fold at 300 °C. The methods share their entropies, whose error can be tenfold too, and isn't in the spread.", "200 °C": {"log10_of_the_rate_per_s": {"PBE0-D3(BJ)": -15.0, "r²SCAN-D4": -13.9, "ωB97M(2)": -21.7, "CCSD(T)": -18.8}, "spread_across_methods_in_powers_of_ten": 7.8, "in_ωB97M-V": {"set_by": "the products' parting", "ΔH_kJ_per_mol": 345, "log10_of_the_prefactor_of_exp(−ΔH/RT)_per_s": 21.1}}, "300 °C": {"log10_of_the_rate_per_s": {"PBE0-D3(BJ)": -8.7, "r²SCAN-D4": -7.8, "ωB97M(2)": -14.2, "CCSD(T)": -11.9}, "spread_across_methods_in_powers_of_ten": 6.4, "in_ωB97M-V": {"set_by": "the products' parting", "ΔH_kJ_per_mol": 344, "log10_of_the_prefactor_of_exp(−ΔH/RT)_per_s": 21.0}}, "400 °C": {"log10_of_the_rate_per_s": {"PBE0-D3(BJ)": -4.3, "r²SCAN-D4": -3.6, "ωB97M(2)": -9.0, "CCSD(T)": -7.0}, "spread_across_methods_in_powers_of_ten": 5.5, "in_ωB97M-V": {"set_by": "the products' parting", "ΔH_kJ_per_mol": 343, "log10_of_the_prefactor_of_exp(−ΔH/RT)_per_s": 20.9}}}, "species": [{"species": "RuCpCl(CO)2", "name": "dicarbonylchloro(cyclopentadienyl)ruthenium", "formula": "C7H5ClO2Ru", "spin": "singlet", "spins_tried": ["singlet", "triplet", "quintet"], "starts_relaxed": {"by the learned potential": 38, "by DFT, until clearly higher": 5}, "in_PBE0-D3(BJ)": {"bonds_to_the_centre": [{"ligand": "Cp", "count": 1, "binds": "by 5 of its 5 possible donor atoms", "distances_Å": {"Ru–C": [2.208, 2.208, 2.249, 2.249, 2.262]}, "sum_of_those_bonds'_orders": 1.33, "ligand's_intrinsic_charge_e": -0.17}, {"ligand": "Cl", "count": 1, "distances_Å": {"Ru–Cl": 2.374}, "bond_order": 0.53, "relaxed_force_constant_N_per_m": 181, "ligand's_intrinsic_charge_e": -0.5}, {"ligand": "CO", "count": 2, "distances_Å": {"Ru–C": 1.871}, "bond_order": 1.02, "relaxed_force_constant_N_per_m": 304, "ligand's_intrinsic_charge_e": -0.01}], "angles_degrees": {"C–Ru–C": [90], "C–Ru–Cl": [90], "C–Ru–Cp": [128], "Cl–Ru–Cp": [121]}, "centre's_charge_e": {"intrinsic": 0.69, "Bader": 0.88}, "dipole_moment_D": 5.83, "highest_filled_level_eV": -6.59, "orbital_gap_eV": 4.96, "zero_point_energy_kJ_per_mol": 272.4, "entropy_at_298_K_J_per_mol_K": 432, "strongest_harmonic_infrared_bands_[cm⁻¹,km/mol]": [[582, 45], [607, 40], [833, 53], [2108, 862], [2154, 707]], "atoms_Å": "Ru 0.000 0.000 0.000; C 0.371 0.849 2.004; C -0.852 0.111 2.079; C -1.772 0.729 1.201; C -1.152 1.841 0.586; C 0.187 1.913 1.085; H 1.271 0.647 2.563; H -1.041 -0.754 2.692; H -2.760 0.361 0.973; H -1.607 2.511 -0.125; H 0.923 2.658 0.827; Cl -1.478 -1.354 -1.272; C 1.182 -1.444 0.137; O 1.909 -2.311 0.265; C 0.836 0.547 -1.582; O 1.347 0.924 -2.527"}}, {"species": "RuCl(CO)2", "name": "dicarbonylchlororuthenium", "formula": "C2ClO2Ru", "spin": "doublet", "⟨S²⟩_in_ωB97M-V": 0.754, "spins_tried": ["doublet", "quartet"], "starts_relaxed": {"by the learned potential": 22, "by DFT, until clearly higher": 10}, "in_PBE0-D3(BJ)": {"bonds_to_the_centre": [{"ligand": "Cl", "count": 1, "distances_Å": {"Ru–Cl": 2.262}, "bond_order": 0.56, "relaxed_force_constant_N_per_m": 225, "ligand's_intrinsic_charge_e": -0.54}, {"ligand": "CO", "count": 1, "distances_Å": {"Ru–C": 1.858}, "bond_order": 1.11, "relaxed_force_constant_N_per_m": 271, "ligand's_intrinsic_charge_e": -0.06}, {"ligand": "CO", "count": 1, "distances_Å": {"Ru–C": 1.818}, "bond_order": 1.27, "relaxed_force_constant_N_per_m": 372, "ligand's_intrinsic_charge_e": 0.01}], "angles_degrees": {"C–Ru–C": [85], "C–Ru–Cl": [120, 155]}, "centre's_charge_e": {"intrinsic": 0.59, "Bader": 0.85}, "centre's_intrinsic_spin_population": 1.07, "dipole_moment_D": 1.83, "highest_filled_level_eV": -7.75, "orbital_gap_eV": 3.8, "zero_point_energy_kJ_per_mol": 47.2, "entropy_at_298_K_J_per_mol_K": 365, "strongest_harmonic_infrared_bands_[cm⁻¹,km/mol]": [[370, 61], [519, 15], [550, 15], [2079, 1001], [2150, 622]], "atoms_Å": "Ru 0.000 0.000 0.000; Cl 1.019 -2.000 0.274; C -1.452 1.159 -0.030; O -2.366 1.843 -0.037; C 0.965 1.472 -0.454; O 1.596 2.380 -0.740"}}, {"species": "Cp", "name": "cyclopentadienyl radical", "formula": "C5H5", "smiles": "[CH]1C=CC=C1", "spin": "doublet", "⟨S²⟩_in_ωB97M-V": 0.767}], "notes_on_the_results": {"doubts": ["The reaction energy by ωB97M(2) lies 43 kJ/mol outside the range of ωB97M-V, PBE0-D3(BJ) and r²SCAN-D4. Either side may be wrong, as where one determinant describes a species badly."]}, "run_times": ["search over shapes, conformers and spins, with the learned potential OrbMol-v2, 3 runs (6 to 16 atoms): 20 to 96 s each on 4 vCPUs (AMD EPYC).", "PBE0-D3(BJ) relaxations and vibrations, in the DFT code (16 atoms): 900 s on 8 vCPUs (AMD EPYC).", "single points in four functionals, with PBE0's charges and bond orders, in the DFT code (16 atoms): 260 s on 8 vCPUs (AMD EPYC).", "PBE0-D3(BJ) relaxations and vibrations, in the DFT code, 2 runs (6 to 10 atoms): 28 to 1,747 s each on 4 vCPUs (AMD EPYC).", "single points in four functionals, with PBE0's charges and bond orders, in the DFT code, 2 runs (6 to 10 atoms): 54 to 140 s each on 4 vCPUs (AMD EPYC).", "PBE0 single points without and with spin–orbit coupling, in the DFT code (16 atoms): 24 s on 8 vCPUs (AMD EPYC).", "CCSD(T) in a triple-zeta basis, and MP2 in a quadruple-zeta one, in the DFT code (16 atoms): 741 s on 32 vCPUs (AMD EPYC).", "PBE0 single points without and with spin–orbit coupling, in the DFT code, 2 runs (6 to 10 atoms): 14 to 57 s each on 4 vCPUs (AMD EPYC).", "CCSD(T) in a triple-zeta basis, and MP2 in a quadruple-zeta one, in the DFT code, 2 runs (6 to 10 atoms): 66 to 442 s each on 8 vCPUs (AMD EPYC).", "PBE0-D3(BJ) single points of the two unrelaxed fragments, in the DFT code (6 atoms): 21 s on 4 vCPUs (AMD EPYC)."]}